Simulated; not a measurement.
{"formula": "Co3Rh2", "space_group": "Immm", "property": "optical response and colour of a metal", "method": {"name": "r²SCAN", "program": "dft", "known_error": "In our tests on 21 metals, its reflectance near 633 nm missed the measured one by 4 percentage points in the median, but by 19 to 28 in copper, TiN and AuAl₂, and in an earlier test by 38 in VN."}, "notes": ["The spectrum is that of independent particles, without local fields or spin–orbit coupling. The free electrons' damping isn't calculated, but taken as 0.1 eV. The transitions between bands are smeared by 0.1 eV, and their lifetimes, which would smooth peaks and dips, are left out.", "A reflectance is a flat surface's at normal incidence, and the colour is that of its mirror reflection in daylight. They and ε are means over polarisations. The film is free-standing and has that mean ε, and the sunlight is AM1.5G. The sphere is far smaller than the wavelength, and a value for a range is a mean over photon energy.", "These are the figures of the magnetic order that is given, and can change much with that order. The plasma energy and colour can be far off if the moments are false.", "The lowest plasmon is taken as the first energy at which ε₁ rises through zero with an ε₂ under 2, or under 5 if that zero is sharp.", "The remaining notes are on the crystal's structure and ground state.", "r²SCAN puts the magnetic metals Cr, Fe and Co too low in energy beside many of their compounds, so one that has been made can seem unstable, most of all where that element is among its competing phases.", "r²SCAN can give a metal moments that are too large, or that the real one lacks, and can choose the wrong order."], "caution": "The crystal's structure or ground state is in some doubt; see the notes after the results.", "values": {"unscreened_plasma_energy_of_free_electrons_eV": 6.15, "least_unscreened_plasma_energy_over_polarisations_eV": 5.37, "polarisation_of_plasmon_and_onset": "along a", "lowest_plasmon_eV": null, "interband_onset_eV": null, "reflectance_percent": {"450 nm": 64, "550 nm": 66, "633 nm": 67, "650 nm": 67}, "permittivity_at_633_nm": {"ε1": -10, "ε2": 31}, "interband_ε2": {"0.5 eV": 100, "0.75 eV": 51, "1 eV": 36, "1.25 eV": 36, "1.5 eV": 33, "2 eV": 30, "3 eV": 17, "5 eV": 5.4}, "plasmonic_quality_−ε1/ε2_at_633_nm": 0.34, "colour_CIELAB": {"L*": 85, "a*": 0, "b*": 2, "C*": 2}, "sunlight_absorbed_by_an_opaque_piece_percent": 30, "daylight_through_a_10_nm_film_percent": 15, "width_of_hyperbolic_range_eV": 0.0, "absorption_of_a_small_sphere_in_water_um2_per_um3": {"400 to 700 nm": 11, "700 to 1350 nm": 3.6}, "mean_interband_ε2_from_800_to_2500_nm": 46}, "structure": {"cell": {"a": 2.66, "b": 3.534, "c": 13.174}, "sites": [["Co", "2a", 0, 0, 0], ["Co", "4i", 0, 0, 0.2027], ["Rh", "4i", 0, 0, 0.3962]], "relaxed_in": "r²SCAN", "starting_structure": "a calculated one from the Alexandria database"}, "ground_state": {"method": "r²SCAN", "program": "dft", "energy_above_hull_meV_per_atom": 44, "magnetic_order": "ferromagnetic"}, "notes_on_the_results": {"notes": ["The free electrons' plasma energy is 6.15 eV (6.7 along a, 6.3 along b and 5.4 along c). The plasmon is given for light polarised along a, where the crystal conducts best. That polarisation's ε₁ first rises through zero at 8.96 eV, but with an ε₂ of 2.3 that is too damped to count as a plasmon. With such a loss a zero counts only if its width is under a fifth of its energy, and this one's width is 4.02 eV. That polarisation has no plasmon up to 24 eV.", "For light polarised along a, the ε₂ of the transitions between bands is already over 1 at 0.3 eV, the lowest energy that is looked at, so no onset is given.", "The absorption of a small sphere of it in water has no strong, clear peak between 0.5 and 5 eV, but rises to 93 μm² per μm³ by 5 eV. The sphere's plasmon needs ε₁ near −3.5 and a small ε₂.", "The remaining notes are on the crystal's structure and ground state.", "The ground state leaves out spin–orbit coupling, which is strong on Rh, and can change or remove the moments, and with them the order and any gap."]}, "run_times": {"this_property": ["r²SCAN single point with independent-particle optics (5 atoms, 1,620 k-points, 810-point k-mesh for the optics, 96 bands, k·p interpolation between the k-points, spin-polarised): 5.3 min on 4 vCPUs (Intel Xeon)."]}}